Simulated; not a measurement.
{"formula": "Cs2AgBiCl6", "space_group": "Fm-3m", "property": "infrared spectrum", "method": {"name": "r²SCAN+rVV10, from the harmonic vibrations at Γ and the Born charges, with the response to a field in r²SCAN", "program": "dft", "known_error": "In our tests of r²SCAN on 200 measured infrared and Raman lines of 41 crystals, half of the frequencies were within 1.6% and nine in ten within 7%, soft ones worst, but no intensity was compared with a measurement."}, "notes": ["By symmetry, the optical modes are A1g + Eg + 2T2g, seen in Raman spectra alone; 4T1u, seen in infrared spectra alone; and T1g + T2u, seen in neither.", "Only a few kinds of bond are examined in naming a mode's motion, so it may also stretch others.", "The lines are at their harmonic, transverse frequencies. Stability away from Γ wasn't calculated. Intensities are areas, averaged over directions and for a mole of the formula as it's written. A relative one has the largest as 100, and is null where symmetry forbids the line. Only the main shares of the kinetic energy are given.", "The values leave out spin–orbit coupling.", "The remaining notes are on the crystal's structure and ground state.", "r²SCAN+rVV10 puts Cu's and Ag's filled d levels too high, so such a compound's gap is typically 1 to 2 eV too narrow, and can close.", "With spin–orbit coupling a gap in r²SCAN+rVV10 is usually too narrow, so it needn't be nearer the real one than the gap without."], "caution": "Some of these results are doubtful; see the notes after them.", "structure": {"cell": {"a": 10.719}, "sites": [["Cs", "8c", 0.25, 0.25, 0.25], ["Ag", "4a", 0, 0, 0], ["Bi", "4b", 0.5, 0.5, 0.5], ["Cl", "24e", 0.2486, 0, 0]], "relaxed_in": "r²SCAN+rVV10", "starting_structure": "a measured one from the Crystallography Open Database"}, "values": {"infrared_active_lines": 4, "strongest_line_cm-1": 212, "its_intensity_km_per_mol": 1504, "total_intensity_km_per_mol": 1946, "highest_polar_longitudinal_frequency_cm-1": 262, "lines": [{"frequency_cm-1": 9, "symmetry": "T1g", "relative_intensity": null, "raman_active": false, "kinetic_energy": "Cl 100%"}, {"frequency_cm-1": 43, "symmetry": "T2g", "relative_intensity": null, "raman_active": true, "kinetic_energy": "Cs 100%"}, {"frequency_cm-1": 46, "symmetry": "T1u", "relative_intensity": 3, "raman_active": false, "kinetic_energy": "Cs 63%, Bi 16%"}, {"frequency_cm-1": 72, "symmetry": "T2u", "relative_intensity": null, "raman_active": false, "kinetic_energy": "Cl 100%"}, {"frequency_cm-1": 78, "symmetry": "T1u", "relative_intensity": 23, "raman_active": false, "kinetic_energy": "Cl 67%, Ag 29%"}, {"frequency_cm-1": 111, "symmetry": "T2g", "relative_intensity": null, "raman_active": true, "kinetic_energy": "Cl 100%"}, {"frequency_cm-1": 111, "symmetry": "T1u", "relative_intensity": 4, "raman_active": false, "kinetic_energy": "Bi 45%, Ag 41%"}, {"frequency_cm-1": 212, "symmetry": "T1u", "relative_intensity": 100, "raman_active": false, "kinetic_energy": "Cl 86%", "motion": "stretches Bi–Cl and Ag–Cl"}, {"frequency_cm-1": 221, "symmetry": "Eg", "relative_intensity": null, "raman_active": true, "kinetic_energy": "Cl 100%", "motion": "stretches Bi–Cl and Ag–Cl"}, {"frequency_cm-1": 286, "symmetry": "A1g", "relative_intensity": null, "raman_active": true, "kinetic_energy": "Cl 100%", "motion": "stretches Bi–Cl and Ag–Cl"}]}, "measured": ["The measured highest Raman-active phonon that isn't an LO mode is 280 cm⁻¹, by Raman spectroscopy, on a single crystal (Choudhary et al., Scientific Reports, 2025).", "A measured frequency includes anharmonicity, which a harmonic one leaves out, and a mode that the measurement doesn't see can lie higher."], "ground_state": {"method": "r²SCAN+rVV10", "program": "dft", "energy_above_hull_meV_per_atom": 0, "magnetic_order": "none"}, "notes_on_the_results": {"notes": ["The Born charges, as means over directions and each element's atoms, are 1.31 for Cs, 1.54 for Ag, 4.62 for Bi and −1.46 for Cl. A line's dipole needn't follow from the mean Born charges, since their principal values run from −2.81 to −0.79 for Cl. A flat surface's strongest phonon polariton, at which the permittivity is −1, lies at 252 cm⁻¹.", "The lowest vibration at Γ, at 9 cm⁻¹, is too near zero to tell whether the crystal would distort."]}, "run_times": {"this_property": ["r²SCAN+rVV10 finite-difference Γ-point phonons with their ground state (10 atoms, 3×3×3 k-mesh): 21 s on 16 vCPUs (Intel Xeon).", "r²SCAN DFPT permittivity and Born charges with their ground state (10 atoms, 3×3×3 k-mesh, further k-points of its own for the field's response): 25 s on 4 vCPUs (AMD EPYC).", "Together these used 7.3 vCPU-minutes."]}}